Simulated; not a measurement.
{"formula": "Tl4InSbCl12", "space_group": "P4/mmm", "property": "electric field gradients and quadrupole couplings", "method": {"name": "r²SCAN+rVV10", "program": "dft", "known_error": "In our tests on 74 crystals, 83 quadrupole couplings of various elements lay typically 10% from the measured ones, and within 25% four times in five, though small ones can be far off."}, "notes": ["The gradients are for atoms at rest. Vzz is the tensor's principal value of largest size. A coupling is the size of eQVzz/h, for the isotope's tabulated quadrupole moment Q (Stone, IAEA, INDC(NDS)-0833, 2021). A site's number counts its element's sites in the structure's order.", "Spin–orbit coupling is left out, which can move the gradients at and beside Tl, In and Sb. In our tests it moved some heavy elements' by next to nothing, and Bi's in Bi₂Se₃ by over half.", "We haven't compared a gradient at Tl with measurement, so the known error doesn't cover it.", "The remaining notes are on the crystal's structure and ground state.", "Without spin–orbit coupling, the gap in r²SCAN+rVV10 of a halide of Tl or Pb is typically about 10% too narrow."], "caution": "Some of these results are doubtful; see the notes after them.", "values": {"sites": {"Tl": {"Vzz_1e21_V_per_m2": 1.81, "asymmetry": 0.8}, "In": {"Vzz_1e21_V_per_m2": -1.84, "asymmetry": 0.0, "isotope": "115In", "quadrupole_coupling_size_MHz": 34.4, "highest_NQR_line_MHz": 5.73}, "Sb": {"Vzz_1e21_V_per_m2": 1.53, "asymmetry": 0.0, "isotope": "121Sb", "quadrupole_coupling_size_MHz": 20.1, "highest_NQR_line_MHz": 6.04}, "Cl1": {"Vzz_1e21_V_per_m2": 9.35, "asymmetry": 0.0, "Vzz_axis": "along c (towards a neighbouring In)", "isotope": "35Cl", "quadrupole_coupling_size_MHz": 18.5, "highest_NQR_line_MHz": 9.24}, "Cl2": {"Vzz_1e21_V_per_m2": 22.0, "asymmetry": 0.0, "Vzz_axis": "along c (towards a neighbouring Sb)", "isotope": "35Cl", "quadrupole_coupling_size_MHz": 43.4, "highest_NQR_line_MHz": 21.7}, "Cl3": {"Vzz_1e21_V_per_m2": 6.68, "asymmetry": 0.17, "Vzz_axis": "at right angles to c (towards a neighbouring In)", "isotope": "35Cl", "quadrupole_coupling_size_MHz": 13.2, "highest_NQR_line_MHz": 6.63}, "Cl4": {"Vzz_1e21_V_per_m2": 23.5, "asymmetry": 0.01, "Vzz_axis": "at right angles to c (towards a neighbouring Sb)", "isotope": "35Cl", "quadrupole_coupling_size_MHz": 46.5, "highest_NQR_line_MHz": 23.2}}}, "structure": {"cell": {"a": 6.998, "c": 9.907}, "sites": [["Tl", "4i", 0, 0.5, 0.2191], ["In", "1a", 0, 0, 0], ["Sb", "1d", 0.5, 0.5, 0.5], ["Cl", "2g", 0, 0, 0.2524], ["Cl", "2h", 0.5, 0.5, 0.2581], ["Cl", "4j", 0.254, 0.254, 0], ["Cl", "4k", 0.259, 0.259, 0.5]], "relaxed_in": "r²SCAN+rVV10", "starting_structure": "a guess, made by putting other elements into another crystal's structure, and relaxing or resizing it with learned potentials"}, "ground_state": {"method": "r²SCAN+rVV10", "program": "dft", "energy_above_hull_meV_per_atom": 0, "magnetic_order": "none"}, "notes_on_the_results": {"notes": ["By Löwdin's projections, Cl1's p orbital along the axis of Vzz holds 1.72 electrons, and the two across it 1.88 each on average; Cl2's p orbital along the axis of Vzz holds 1.52 electrons, and the two across it 1.90 each on average; Cl4's p orbital along the axis of Vzz holds 1.51 electrons, and the two across it 1.91 each on average. These counts move charge from anions to cations, so they compare only between sites with like neighbours, and to about 0.03 electron. In our tests such counts followed large changes of a gradient, but not always those of about 10%.", "Where the asymmetry is near 1, Vzz's sign and axis say little."]}, "run_times": {"this_property": ["r²SCAN+rVV10 single point with electric field gradients (18 atoms, 96 k-points): 45 s on 4 vCPUs (Intel Xeon).", "r²SCAN+rVV10 single point (18 atoms, 96 k-points): 32 s on 4 vCPUs (Intel Xeon).", "Together these used 5.1 vCPU-minutes."]}}